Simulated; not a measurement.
{"formula": "SrPtZn", "space_group": "Pnma", "property": "surface energy and work function", "of": {"face": "(1 0 1)", "termination": "Sr, with SrPt at 0.09 Å beneath it as cut"}, "method": {"name": "r²SCAN on a slab", "program": "dft", "known_error": "In our r²SCAN tests, work functions were 0.2 eV too low on average and up to 0.7 (37 faces of 16 crystals), and five elements' mean surface energies within 21% of measurement; compounds' are untested."}, "notes": ["The surface stress is rough: in our test on one face of a metal, it went from 0.8 to 1.9 N/m with the mesh and the thickness.", "The cut breaks 12.4 Sr–Pt (3.12 to 3.29 Å), 12.4 Sr–Zn (3.32 to 3.43 Å), 8.2 Sr–Sr (3.76 Å) and 4.1 Pt–Zn (2.71 Å) bonds per nm², for the two new faces together.", "The slab is bare and stoichiometric. A learned potential (PET-OMat) chose its cut and starting positions, from which r²SCAN relaxed it. A reconstruction may have been missed, and no other thickness was tried.", "The values leave out spin–orbit coupling."], "structure": {"cell": {"a": 7.448, "b": 4.502, "c": 7.785}, "sites": [["Sr", "4c", 0.0085, 0.25, 0.1935], ["Pt", "4c", 0.2978, 0.25, 0.903], ["Zn", "4c", 0.1652, 0.25, 0.5794]], "relaxed_in": "r²SCAN", "starting_structure": "a calculated one from the Materials Cloud three-dimensional crystals database, as copied in the data set Massive Atomic Diversity", "slab": {"atoms": 24, "thickness_A": 10.8, "surface_cell": {"a": 4.5, "b": 10.77, "gamma": 90.0}}}, "values": {"surface_energy_J_per_m2": 0.66, "work_function_eV": 2.39, "tensile_surface_stress_averaged_over_directions_N_per_m": 0.8, "outer_atoms_move_out_from_slab_middle_A": {"Sr": 0.09}}, "ground_state": {"method": "r²SCAN", "program": "dft", "energy_above_hull_meV_per_atom": 6, "magnetic_order": "none"}, "notes_on_the_results": {"notes": ["The remaining notes are on the crystal's structure and ground state.", "The crystal lies 6 meV per atom above another structure of this formula, one from Alexandria in space group P6_3/mmc."]}, "run_times": {"this_property": ["The learned potential PET-OMat, first guess at the structure, which DFT may not use (12 atoms): 10 s on 4 vCPUs (AMD EPYC).", "The learned potential PET-OMat, screening and relaxations of candidate slabs, 3 runs (at most 112 atoms): from 38 s (1 face) to 3.4 min (14 faces) on 16 vCPUs, summing to 4.8 min.", "r²SCAN relaxation in a fixed cell, 4 runs (24 atoms, cell with vacuum): from 26 s (32 k-points, 4 steps) to 1.7 min (40 k-points, 7 steps) on 16 vCPUs (AMD EPYC), summing to 3.3 min.", "r²SCAN single point, 7 runs: from 19 s (12 atoms, 756 k-points) to 1.9 min (24 atoms, 96 k-points, cell with vacuum) on 16 vCPUs (AMD EPYC), summing to 5.3 min.", "Together these used 3.6 vCPU-hours.", "These runs were for 4 cuts of its faces together."]}}